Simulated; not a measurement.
{"what": "The passage of one Y atom through monolayer h-BN with a four-atom hole (one N and its three neighbours) whose 6 rim atoms are replaced by O.", "series": ["Metals through monolayer h-BN with a four-atom hole (one N and its three neighbours) whose 6 rim atoms are replaced by O (the metal changes)", "Y through openings in monolayer h-BN (the opening changes)"], "method": "Plane-wave PAW DFT in our DFT code, with a smooth cutoff about 540 eV, Gaussian smearing of 0.01 eV, a dipole correction and a search for lower electronic states at each minimum and top. Structures, and every value that names no other method, are from r²SCAN+rVV10 on Γ alone, at its own lattice constant. The values of HSE06+rVV10, rev-vdW-DF2, RPBE are single points at those structures, and not their own minima or saddles. HSE06's rVV10 has our DFT code's own fitted damping. RPBE has no dispersion. The periodic cell is neutral, with one guest, and the sheet free-standing, with no substrate, metal film or field. Energies are static, with no zero-point or thermal terms, and with collinear spin and no spin–orbit coupling.", "search": "The learned potential PET-MAD-S 1.6 proposed the structures: it dropped the atom on up to ten spots of each face (or of one, where they're alike) and put it at 16 random places in the sheet, all within 3.1 Å of the defect's middle. The minima and tops given here were then relaxed in r²SCAN+rVV10, with every atom free and the cell fixed, the tops by a climbing elastic band. The atom was also dropped into the widest channel in r²SCAN+rVV10 itself. The path is the lowest over all those hops, which may be joined through copies by symmetry. Hops that looked far lower than the highest weren't climbed. No path was tried on which the atom stays behind in place of one of the sheet's, so a lower route may exist.", "lab_check": "The barriers are unchecked, as we found no measured one for a metal's passage through a known opening. Against related measurements, mostly on supported sheets or bulk crystals, r²SCAN+rVV10 missed two of our marks. Taking a top under the free atom's energy plus 0.3 eV as passable, it gave 4 of 5 reported outcomes (3 of them inferred with DFT's help), but not the only one that was blocked, Au at bilayer silica. For K on graphene it gave a binding 46% (0.46 eV) stronger, and a height just over 7% lower, than those on graphite, against marks of 25% and 7%. It met our marks on 6 bond lengths in graphene's holes (1.2% off on average; 4 are EXAFS fits of N-doped carbon powders) and on adatoms' sites and magnetism (5 of 6 right, but not Co's site).", "known_errors": "The search can miss a lower path or minimum. A second one, with other random starts and twice the effort, moved 5 of 58 random cases' barriers by over 0.1 eV: one down by 0.4 eV (53%), and four up by 8 to 14%. Another learned potential led DFT to a barrier over 0.1 eV lower in 2 of 27 (by 4 to 5%), and to such a deeper minimum in 1 of 28 (by 7% of its binding). Cells about twice as large moved 10 barriers by 0.05 eV on average (1.5% of their mean, but 45% of the smallest), and their binding energies by up to 7%, though the cases that depend most on the k-mesh weren't among them. In 4 cases VASP, on the same structures, differed by up to 0.02 eV in the barrier (at most 8%) and up to 0.13 eV in the binding energy (29% of that one).", "definitions": "A minimum counts if the guest has pulled none of the sheet's atoms from its place and lies within 3.9 Å of the defect's axis, or else only where no other was found. A landing is the lowest such one that an atom dropped from that side relaxed into, which can lie within the sheet, or at which the proposed paths stopped at over 0.5 Å from the middle on that side, if the way from there has the same top. A barrier is the path's top over that landing, so it leaves out the energy to get away again afterwards. The binding energy is the free atom's and the empty sheet's, less that of the deepest minimum that counts, which needn't lie on the path. A height is over the sheet's middle plane, as that lies about the atom. The solid metal is hcp Y.", "empty_sheet": {"cell": "B33O6N29", "unstrained_lattice_constant_A": 2.499, "faces_are_alike": true, "widest_straight_channel_radius_to_the_nuclei_A": 2.56, "buckling_A": 0.01, "cell_moment_muB": {"r²SCAN+rVV10": 0.0, "HSE06+rVV10": 0.0, "rev-vdW-DF2": 0.0, "RPBE": 0.0}, "highest_filled_and_lowest_empty_level_from_the_upper_vacuum_eV": {"r²SCAN+rVV10": [-6.24, -0.85], "HSE06+rVV10": [-6.8, -1.04]}, "about": "This is the lowest form that was found from starts near the plain cut. One whose atoms have hopped to other sites could be lower.", "largest_move_as_the_opening_relaxed_A": 0.1}, "free_atom_moment_muB": {"r²SCAN+rVV10": 1.0, "HSE06+rVV10": 1.0, "rev-vdW-DF2": 1.0, "RPBE": 1.0}, "outcome": "In r²SCAN+rVV10 the opening holds the atom 1.4 eV more tightly than the perfect sheet does, so getting away costs more than passing.", "energies": {"barrier_from_above_eV": {"r²SCAN+rVV10": 0.21, "HSE06+rVV10": 0.28, "rev-vdW-DF2": 0.29, "RPBE": 0.25}, "binding_energy_eV": {"r²SCAN+rVV10": 2.05, "HSE06+rVV10": 1.77, "rev-vdW-DF2": 2.03, "RPBE": 1.02}, "top_over_the_free_atom_eV": {"r²SCAN+rVV10": -1.84, "HSE06+rVV10": -1.49, "rev-vdW-DF2": -1.74, "RPBE": -0.77}, "deepest_minimum_over_the_solid_metal_eV": {"r²SCAN+rVV10": 2.28}, "top_over_the_solid_metal_eV": {"r²SCAN+rVV10": 2.49}, "deepest_minimum_over_an_adatom_on_the_perfect_sheet_eV": {"r²SCAN+rVV10": -1.44, "HSE06+rVV10": -1.24, "rev-vdW-DF2": -1.46, "RPBE": -1.07}, "top_over_an_adatom_on_the_perfect_sheet_eV": {"r²SCAN+rVV10": -1.23, "HSE06+rVV10": -0.96, "rev-vdW-DF2": -1.17, "RPBE": -0.83}}, "agreement": {"barrier_from_above": "The 4 functionals span 0.08 eV (38% of r²SCAN+rVV10's value), and agree on the sign.", "binding_energy": "The 4 functionals span 1.03 eV (50% of r²SCAN+rVV10's value), and agree on the sign.", "top_over_the_free_atom": "The 4 functionals span 1.07 eV (58% of r²SCAN+rVV10's value), and agree on the sign."}, "rates": {"about": "log₁₀ of the passages a second of an atom at the upper landing, by Arrhenius's law with an assumed, and not calculated, attempt frequency of 10¹³ per second. It leaves out getting away on the far side, and the atom's leaving by easier ways.", "at_100_C": {"r²SCAN+rVV10": 10.2, "HSE06+rVV10": 9.2, "rev-vdW-DF2": 9.1, "RPBE": 9.6, "spread_in_decades": 1.1}, "at_400_C": {"r²SCAN+rVV10": 11.4, "HSE06+rVV10": 10.9, "rev-vdW-DF2": 10.8, "RPBE": 11.1, "spread_in_decades": 0.6}}, "landing_from_above": {"height_A": 0.1, "nearest_neighbours_A": {"O": [2.37, 2.37, 2.55, 2.55, 2.74, 2.74], "B": [2.65]}, "guest_hirshfeld_moment_muB": 0.22, "guest_bader_charge_e": 1.08, "largest_move_of_a_sheet_atom_A": 0.33, "cell_moment_muB": {"r²SCAN+rVV10": 1.0, "HSE06+rVV10": 1.0, "rev-vdW-DF2": 1.0, "RPBE": 1.0}, "highest_filled_and_lowest_empty_level_from_the_upper_vacuum_eV": {"r²SCAN+rVV10": [-2.29, -1.42], "HSE06+rVV10": [-2.46, -1.46]}}, "top_of_the_path": {"height_A": -0.07, "nearest_neighbours_A": {"O": [2.37, 2.45, 2.46, 2.6, 2.64, 2.7], "B": [2.84, 2.9]}, "guest_hirshfeld_moment_muB": 0.26, "guest_bader_charge_e": 1.33, "largest_move_of_a_sheet_atom_A": 0.5, "cell_moment_muB": {"r²SCAN+rVV10": 1.0, "HSE06+rVV10": 1.0, "rev-vdW-DF2": 1.0, "RPBE": 1.0}, "highest_filled_and_lowest_empty_level_from_the_upper_vacuum_eV": {"r²SCAN+rVV10": [-2.28, -1.38], "HSE06+rVV10": [-2.44, -1.38]}, "energy_of_bending_the_sheet_alone_eV": 2.08}, "path": {"about": "From above to below, in r²SCAN+rVV10. Energies count from the landing from above, and the images' include the smearing's entropy.", "steps": [{"minimum_eV": 0.0, "height_A": 0.1, "nearest_neighbours_A": {"O": [2.37, 2.37, 2.55, 2.55, 2.74, 2.74], "B": [2.65]}}, {"hop": "climbed", "top_eV": 0.21, "images_height_A": [0.1, 0.11, 0.1, -0.07, -0.1], "images_eV": [0.0, 0.13, 0.0, 0.21, 0.0], "images_cell_moment_muB": [1.0, 1.0, 1.0, 1.0, 1.0], "its_dips_relaxed": [{"minimum_eV": 0.0, "height_A": 0.1, "nearest_neighbours_A": {"O": [2.37, 2.37, 2.55, 2.55, 2.74, 2.75], "B": [2.65]}}]}, {"minimum_eV": 0.0, "height_A": -0.1, "nearest_neighbours_A": {"O": [2.37, 2.37, 2.55, 2.55, 2.74, 2.74], "B": [2.65]}}], "crosses_this_far_from_the_axis_A": 0.2}, "structures": {"about": "Cartesian positions in Å, from r²SCAN+rVV10, of the guest and of 24 of the sheet's atoms about its way.", "cell": [[14.996, 0.0, 0.0], [-7.498, 12.987, 0.0], [0.0, 0.0, 14.0]], "empty": ["B -2.44 2.88 0.00", "O -1.20 2.26 0.00", "B 1.28 -3.55 0.00", "N 2.50 -4.32 0.00", "O 1.35 -2.17 0.00", "O 2.56 -0.09 0.00", "B 0.00 2.93 0.00", "O 1.20 2.26 0.00", "N 0.00 4.36 0.00", "B 2.53 -1.46 0.00", "N 3.78 -2.18 0.00", "B 3.71 0.67 0.00", "B 2.44 2.88 0.00", "N 3.68 2.13 0.00", "N -4.99 -0.01 0.00", "N -2.50 -4.32 0.00", "N -3.78 -2.18 0.00", "B -3.71 0.67 0.00", "O -2.56 -0.09 0.00", "N -3.68 2.13 0.00", "B -1.28 -3.55 0.00", "N 0.00 -4.25 0.00", "B -2.53 -1.46 0.00", "O -1.35 -2.17 0.00"], "landing_from_above": ["Y -0.21 -0.12 0.07", "B -2.46 2.88 -0.07", "O -1.19 2.23 -0.03", "B 1.26 -3.57 -0.08", "N 2.50 -4.31 -0.06", "O 1.34 -2.14 -0.03", "O 2.53 -0.10 0.01", "B 0.00 2.96 0.00", "O 1.18 2.24 0.01", "N 0.00 4.37 0.00", "B 2.56 -1.48 0.00", "N 3.78 -2.19 0.00", "B 3.71 0.67 0.01", "B 2.44 2.88 0.02", "N 3.68 2.12 0.01", "N -4.99 0.00 0.05", "N -2.50 -4.32 0.05", "N -3.77 -2.18 0.27", "B -3.72 0.67 -0.11", "O -2.56 -0.08 -0.23", "N -3.69 2.13 -0.12", "B -1.28 -3.55 -0.11", "N 0.00 -4.26 -0.12", "B -2.50 -1.44 0.33", "O -1.35 -2.18 -0.23"], "top_of_the_path": ["Y -0.06 -0.16 -0.02", "B -2.45 2.88 -0.08", "O -1.18 2.23 -0.06", "B 1.27 -3.57 0.04", "N 2.50 -4.32 -0.08", "O 1.34 -2.16 0.14", "O 2.53 -0.08 0.17", "B 0.00 2.96 -0.04", "O 1.18 2.23 0.01", "N 0.00 4.37 -0.05", "B 2.53 -1.46 -0.17", "N 3.77 -2.18 -0.20", "B 3.71 0.67 0.08", "B 2.45 2.88 0.04", "N 3.68 2.13 0.08", "N -4.98 -0.01 0.06", "N -2.50 -4.32 0.13", "N -3.78 -2.18 0.25", "B -3.70 0.66 -0.01", "O -2.52 -0.08 -0.01", "N -3.68 2.13 -0.07", "B -1.27 -3.55 0.06", "N 0.00 -4.26 0.04", "B -2.54 -1.46 0.50", "O -1.32 -2.16 0.04"]}, "run_times": ["relaxation with r²SCAN+rVV10 in our DFT code (2 atoms): 4 s on 8 vCPUs (AMD EPYC).", "starting structures, relaxed by the learned potential PET-MAD-S 1.6 (68 atoms): 58 s on 4 vCPUs (AMD EPYC).", "r²SCAN+rVV10 relaxations in our DFT code, with searches for lower electronic states, 9 runs (68 to 69 atoms): 30 to 411 s each on 16 vCPUs (AMD EPYC, Intel Xeon).", "a search for resting places and paths, by the learned potential PET-MAD-S 1.6 (69 atoms): 177 s on 8 vCPUs (AMD EPYC).", "r²SCAN+rVV10 climbing elastic band in our DFT code, with a search for lower electronic states at its top (69 atoms): 1,963 s on 16 vCPUs (Intel Xeon).", "single points in our DFT code, with searches for lower electronic states, by r²SCAN+rVV10, rev-vdW-DF2, RPBE, 4 runs (1 to 69 atoms): 61 to 201 s each on 16 vCPUs (AMD EPYC).", "HSE06+rVV10 single point in our DFT code, started from r²SCAN+rVV10's, with searches for lower electronic states, 3 runs (68 to 69 atoms): 20 to 33 s each on one H100.", "single points in our DFT code, with searches for lower electronic states, by r²SCAN+rVV10 (68 atoms): 25 s on 16 vCPUs (AMD EPYC).", "HSE06+rVV10 single point in our DFT code, started from r²SCAN+rVV10's, with searches for lower electronic states (1 atoms): 15 s on one H200.", "r²SCAN+rVV10 relaxation of the solid metal in our DFT code (2 atoms): 49 s on 8 vCPUs (AMD EPYC)."]}